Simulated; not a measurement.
{"formula": "ScN", "space_group": "Fm-3m", "property": "point defect", "of": {"defect": "Si on N's site"}, "method": {"name": "DD-RSH-CAM supercell at one k-point, with the atoms relaxed from where r²SCAN left them after a search in PBEsol, and corrected for its size, with r²SCAN's changes of energy in a larger supercell of 128 atoms", "program": "VASP 6.6.1, with our DFT code for the band gap and the permittivities, and pydefect 0.10.1 for the correction", "known_error": "Four deep acceptors' levels were 0.4 to 1.2 eV deeper than measured; those tests had no larger supercell and no relaxation in the hybrid."}, "notes": ["VASP then relaxed the perfect cell and five of the defect's structures in DD-RSH-CAM, on the same lattice. The perfect cell's atoms hardly moved. The valence-band top is the perfect cell's highest level, moved by r²SCAN's step from its k-point to the true top, and the gap of 0.9 eV is DD-RSH-CAM's by our DFT code. DD-RSH-CAM's share of exact exchange falls from 100% at short range to 10% at long range, which is the inverse of the crystal's electronic permittivity, and is half way between at 0.3 Å.", "Each charge's spin was chosen in PBEsol, at a k-point that splits degenerate levels, so a higher one may be the true one. Only the nearest neighbours are listed, so longer bonds may be left out."], "caution": "Some of these results are doubtful; see the notes after them.", "structure": {"cell": {"a": 4.498}, "sites": [["Sc", "4a", 0, 0, 0], ["N", "4b", 0.5, 0.5, 0.5]], "relaxed_in": "r²SCAN", "starting_structure": "a measured one from the Crystallography Open Database"}, "values": {"host_band_gap_eV": 0.95, "stable_charges": [2, 1, 0], "transition_levels": [{"charges": "+2/+1", "above_valence_band_eV": 0.52, "below_conduction_band_eV": 0.43}, {"charges": "+1/0", "above_valence_band_eV": 0.71, "below_conduction_band_eV": 0.24}]}, "ground_state": {"method": "r²SCAN", "program": "our DFT code", "energy_above_hull_meV_per_atom": 0, "magnetic_order": "none"}, "notes_on_the_results": {"notes": ["Charges from +3 to −1 were calculated, in a supercell of 54 atoms whose images lie 9.5 Å apart. There, at one mean-value k-point, away from Γ, VASP relaxed 14 defect structures with PBEsol, and then, with r²SCAN, the best at each charge that the defect held. A relaxation stops, often at its first step in the second functional, once it is predicted to gain under 4 meV more in the first or 8 meV in the second, and that gain is counted. One that runs out of steps may have up to 50 meV left. The size correction (after Kumagai and Oba) uses a static permittivity of 50.", "With r²SCAN, VASP also relaxed the states that are stable or nearly so in a larger supercell, of 128 atoms whose images lie 12.7 Å apart, and corrected them likewise. That changed their energies by −0.44 eV at +2, −0.22 eV at +1, −0.07 eV at 0 and −0.03 eV at −1. DD-RSH-CAM wasn't run in that cell, and its energies at those charges are given the same changes. A still larger cell might move a level by up to as much again, either way.", "As the Fermi level rises through the gap, the defect's charge goes from +2 to +1, then 0. (+2/+1) lies 0.52 eV above the valence-band top and 0.43 eV below the conduction-band bottom. (+1/0) lies 0.71 eV above the valence-band top and 0.24 eV below the conduction-band bottom. No negative state was found to be stable in the gap (though the crossing (0/−1) lies only 0.01 eV inside the conduction band).", "Counting from the valence-band top, the study from r²SCAN's energies, in HSE06's gap of 0.9 eV, has (+2/+1) at 0.43 eV; (+1/0) at 0.64 eV; (0/−1) at 0.87 eV. That puts (+2/+1) 0.49 eV, (+1/0) 0.28 eV and (0/−1) 0.05 eV below HSE06's conduction-band bottom. Not all of that study's levels are settled.", "At a charge of 0, with one unpaired electron and 34% of the atoms' spin on one Si, it has 6 Sc at 2.42 Å, where N had 6 Sc at 2.25 Å. At a charge of +1, with two unpaired electrons and 31% of the atoms' spin on one Si, it has 6 Sc at 2.45 Å, where N had 6 Sc at 2.25 Å. At a charge of +2, with three unpaired electrons and 32% of the atoms' spin on one Si, it has 6 Sc at 2.47 Å, where N had 6 Sc at 2.25 Å.", "The defect's own relaxation in DD-RSH-CAM gained 0.01 eV at +3, 0.01 eV at +2, 0.00 eV at +1, 0.00 eV at 0 and 0.00 eV at −1.", "The charge +1 is stable by only 0.09 eV, which is within this method's error, so it may not be stable at all.", "The remaining notes are on the crystal's structure and ground state.", "In r²SCAN, a gap as narrow as this crystal's is often half the real one, or less."]}, "run_times": {"this_property": ["Our DFT code, r²SCAN DFPT permittivity and Born charges with their ground state (2 atoms, 10×10×10 k-mesh, 14×14×14 k-mesh for the density and further k-points of its own for the field's response): 14 s on 4 vCPUs (AMD EPYC).", "Our DFT code, RPA@r²SCAN dielectric matrix at one q-point with its ground state (2 atoms, 16 k-points, 204 empty bands, 150 eV screening cutoff): 2 s on 4 vCPUs (AMD EPYC).", "Our DFT code, DD-RSH-CAM single point (2 atoms, 9×9×9 k-mesh): 6 s on 16 vCPUs (AMD EPYC).", "Our DFT code, DD-RSH-CAM's screened stand-in single point with band energies (2 atoms, 9×9×9 k-mesh, bands at 1 k-point): 9 s on 16 vCPUs (AMD EPYC).", "Our DFT code, r²SCAN single point (2 atoms, 7×7×7 k-mesh): 4 s on 4 vCPUs (AMD EPYC).", "Our DFT code, HSE06 single point with band energies (2 atoms, 9×9×9 k-mesh, bands at 1 k-point): 7 s on 16 vCPUs (AMD EPYC).", "Our DFT code, r²SCAN single point with band energies (2 atoms, 9×9×9 k-mesh, bands at 4 k-points): 3 s on 4 vCPUs (AMD EPYC).", "Our DFT code, r²SCAN DFPT Γ-point phonons, permittivity and Born charges with their ground state (2 atoms, 10×10×10 k-mesh, 14×14×14 k-mesh for the density and further k-points of its own for the field's response): 13 s on 4 vCPUs (AMD EPYC).", "pydefect, finite-size charge corrections, 23 runs: 2 to 3 s each on 4 vCPUs (AMD EPYC), summing to 47 s.", "Its runs, timed or not, include those on the perfect crystal, and the semilocal search for the defect's structures."]}}